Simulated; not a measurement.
{"formula": "La4BiTe3", "space_group": "I4/mmm", "property": "orbital make-up of the electronic states", "method": {"name": "r²SCAN+rVV10, with Löwdin's projections of the states", "program": "our DFT code", "known_error": "In our tests on 61 crystals, our DFT code and VASP agreed within 0.05 eV on a centre and 1 point on a share nine times in ten, but another choice of orbitals often changes a share by 10 to 60% of itself, and typically moves a centre by 0.1 eV, or by 0.3 for an early metal's d and 0.7 for a metal's p."}, "notes": ["Our DFT code projects the states on free atoms' orbitals, made orthogonal by Löwdin's method, and our own script averages over energy, so counts and shares are approximate.", "A shell's centre is the mean energy of the middle 80% of its filled states, over all its element's atoms, and its marks are the means around their 10% and 90% points. Its count includes its share of the bonds, so a formally empty shell has one too.", "Energies are from the Fermi level, and states are counted down to −12 eV, or −17 for La 5d, Bi 6s, Bi 6p, Te 5s and Te 5p. A shell may have gaps between its marks, so its centre is a mean and needn't be a level. Weight in a distant band can pull a mark far out, and the centre too.", "Densities of states are of both spins, and are converged to about 5%, except beside narrow peaks and in dips. Those at the Fermi level are averaged over about 0.1 eV, so beside a steep edge they take in its tail.", "The rest of the states lies in shells that aren't named, such as most elements' outer s, or in no orbital, as between the atoms. Most metals' empty p shells aren't projected on, so their neighbours' counts and shares take in part of that weight.", "The d shell of La is wide enough to take in part of the neighbours' states, so its weight in the filled states and at the Fermi level can be too high.", "The f shell of La is empty in the free atom, so its count is mixed in from other states, and its weight in the filled states and at the Fermi level depends much on the projection.", "These states are calculated without spin–orbit coupling, which would split Bi 6p and Te 5p."], "values": {"filled_shells": {"La 5d": {"electrons_per_atom": 2.1, "centre_eV": null, "lower_mark_eV": null, "upper_mark_eV": -0.3}, "La 4f": {"electrons_per_atom": 0.2, "centre_eV": -1.93, "lower_mark_eV": -4.1, "upper_mark_eV": -0.1}, "Bi 6s": {"electrons_per_atom": 1.5, "centre_eV": -11.02, "lower_mark_eV": -11.2, "upper_mark_eV": -10.8}, "Bi 6p": {"electrons_per_atom": 3.7, "centre_eV": -2.49, "lower_mark_eV": -3.5, "upper_mark_eV": -1.9}, "Te 5s": {"electrons_per_atom": 1.6, "centre_eV": -12.24, "lower_mark_eV": -12.5, "upper_mark_eV": -12.0}, "Te 5p": {"electrons_per_atom": 4.4, "centre_eV": -4.0, "lower_mark_eV": -4.8, "upper_mark_eV": -3.2}}, "states_at_the_fermi_level_per_eV_per_atom": 0.57, "mean_states_per_eV_per_atom_in_ranges_from_the_fermi_level": {"−1.5 to 0 eV": 0.25, "−0.3 to 0 eV": 0.49, "0 to 0.3 eV": 0.7, "0 to 1.5 eV": 3.01}, "shares_at_the_fermi_level_percent": {"La 5d": 71, "La 4f": 16, "Te 5p": 4, "Bi 6p": 3, "the rest": 6}, "states_at_the_fermi_level_per_eV_per_atom_of_its_element": {"La 5d": 0.81, "La 4f": 0.19, "Bi 6s": 0.005, "Bi 6p": 0.12, "Te 5s": 0.003, "Te 5p": 0.061}}, "structure": {"cell": {"a": 6.505, "c": 13.002}, "sites": [["La", "4c", 0, 0.5, 0], ["La", "4e", 0, 0, 0.2503], ["Bi", "2a", 0, 0, 0], ["Te", "2b", 0, 0, 0.5], ["Te", "4d", 0, 0.5, 0.25]], "relaxed_in": "r²SCAN+rVV10", "starting_structure": "a calculated one from the Alexandria database"}, "ground_state": {"method": "r²SCAN+rVV10", "program": "our DFT code", "energy_above_hull_meV_per_atom": 0, "magnetic_order": "none"}, "notes_on_the_results": {"notes": ["Part of La 5d lies far down, among the s bands, which pull its lower mark down to −8.2 eV, and can pull its centre too, which comes out at −2.93 eV, so neither is given as a value.", "Within 1.5 eV of the Fermi level the density of states, per eV and atom and averaged over about 0.1 eV, is highest (12.46) at the upper end of that range. Within 1.5 eV of the Fermi level it is lowest (0.008) at the lower end of that range."]}, "run_times": {"this_property": ["Our DFT code, r²SCAN+rVV10 single point with density of states (8 atoms, 6×6×6 k-mesh, 12×12×12 k-mesh for the density of states): 27 s on 16 vCPUs (AMD EPYC)."]}}